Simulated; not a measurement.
{"formula": "LaNiF5", "space_group": "C2/c", "property": "band gap", "method": {"name": "HSE06, without phonons or spin–orbit coupling", "program": "dft", "known_error": "In our tests on 44 magnetic insulators of 3d metals, HSE06 missed the measured gap, mostly an edge of absorption, by 0.7 eV on average, and was usually too wide."}, "notes": ["Excitations within a partly filled d shell can absorb light far below this gap.", "Coordinates of k are in the reciprocal axes of the conventional cell.", "The remaining notes are on the crystal's structure and ground state.", "r²SCAN+U can choose the wrong magnetic order, or give one to a crystal that really has none."], "structure": {"cell": {"a": 9.32, "b": 6.682, "c": 7.938, "beta": 115.23}, "sites": [["La", "4e", 0, 0.442, 0.25], ["Ni", "4a", 0, 0, 0], ["F", "4e", 0, 0.0798, 0.25], ["F", "8f", 0.0108, 0.3007, 0.9694], ["F", "8f", 0.2315, 0.022, 0.6181]], "relaxed_in": "r²SCAN+U (U = 2.4 eV on Ni)", "starting_structure": "a calculated one from the Alexandria database"}, "values": {"band_gap_eV": 6.37, "gap_type": "indirect, but nearly direct", "valence_top_at": "zone-boundary point k = (0.5, 0.5, 0)", "conduction_bottom_at": "zone-boundary point k = (1, 0, −0.5)", "least_direct_gap_eV": 6.39, "least_direct_gap_at": "zone-boundary point k = (1, 0, −0.5)", "sizes_of_the_largest_moments_within_atomic_spheres_μB": {"Ni": 1.75}}, "ground_state": {"method": "r²SCAN+U", "program": "dft", "energy_above_hull_meV_per_atom": 108, "band_gap_eV": 5.27, "magnetic_order": "antiferromagnetic"}, "run_times": {"this_property": ["HSE06 single point with band energies (14 atoms, 30 k-points, bands at 5 k-points, spin-polarised): 30 s on 16 vCPUs (AMD EPYC)."]}}